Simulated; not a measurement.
{"formula": "In2TeO6", "space_group": "P321", "property": "point defect", "of": {"defect": "Te vacancy", "site": ["Te", "1a", 0, 0, 0]}, "method": {"name": "HSE06 supercell at one k-point, with the atoms held where r²SCAN left them after a search in PBEsol, and corrected for its size", "program": "VASP 6.6.1, with our DFT code for the band gap and the permittivities, and pydefect 0.10.1 for the correction"}, "notes": ["Only the nearest neighbours are listed, so longer bonds may be left out.", "The remaining notes are on the crystal's structure and ground state.", "The gap of an oxide of Zn, Cd, In or tetravalent Sn in r²SCAN is often half the real one."], "caution": "Some of these results are doubtful; see the notes after them.", "structure": {"cell": {"a": 8.923, "c": 4.845}, "sites": [["In", "3e", 0.3698, 0, 0], ["In", "3f", 0.7065, 0, 0.5], ["Te", "1a", 0, 0, 0], ["Te", "2d", "1/3", "2/3", 0.4913], ["O", "6g", 0.0864, 0.2059, 0.2194], ["O", "6g", 0.1285, 0.5887, 0.2677], ["O", "6g", 0.2206, 0.46, 0.7148]], "relaxed_in": "r²SCAN", "starting_structure": "a calculated one from the Materials Project"}, "values": {"host_band_gap_eV": 3.09, "stable_charges": null, "transition_levels": [{"charges": "+3/+1", "above_valence_band_eV": null, "below_conduction_band_eV": null}, {"charges": "+1/0", "above_valence_band_eV": null, "below_conduction_band_eV": null}, {"charges": "0/-2", "above_valence_band_eV": 2.92, "below_conduction_band_eV": 0.16}]}, "ground_state": {"method": "r²SCAN", "program": "our DFT code", "energy_above_hull_meV_per_atom": 0, "magnetic_order": "none"}, "notes_on_the_results": {"notes": ["Charges from +4 to −6 were calculated, in a supercell of 81 atoms whose images lie 10.2 Å apart. There, at one mean-value k-point, away from Γ, VASP relaxed 86 defect structures with PBEsol, and then, with r²SCAN, the best at each charge that the defect held. A relaxation stops, often at its first step in the second functional, once it is predicted to gain under 4 meV more in the first or 8 meV in the second, and that gain is counted. One that runs out of steps may have up to 50 meV left. The size correction (after Kumagai and Oba) uses a static permittivity of 11.3 to 11.7 by axis. Of two sites it is on the one that is lowest at a charge of −6, by 1.73 eV in PBEsol. Its other charges were started only there, and on another site its levels may differ.", "VASP then ran HSE06 on nine of the defect's structures and on the perfect cell, with the atoms held. Those are the states that were stable in r²SCAN or might become so, and the hybrid hasn't tested any other charge. The valence-band top is the perfect cell's highest level, moved by r²SCAN's step from its k-point to the true top, and the gap of 3.1 eV is HSE06's by our DFT code. These values leave out spin–orbit coupling, which hardly changes the ground state's gap.", "The study in r²SCAN has these doubts. At a charge of +3, but for the move of the valence-band top to HSE06's, holes are bound hardly more deeply than in the perfect crystal, if at all, and may lie on the host. So that charge isn't counted. The closed shell at a charge of +2 came out unstable beside a stable open one, from whose structure it wasn't started. So a lower form or spin of it may have been missed, and its energy and levels aren't settled. That charge may be the lowest in mid-gap, so the energy there isn't settled. With the Fermi level at the conduction-band bottom, In on Te's site and a distant vacancy of In together may cost less, so there this vacancy may turn into such a pair. A separate search, for the crystal's neutral vacancies, which our DFT code relaxed from a learned potential's guesses, found this defect lower, with a formation energy at the valence-band top of 9.10 eV at a charge of 0, though perhaps on another site. So a stable charge or a level may be missing or wrong here. Whether a charge more positive than +2 is stable isn't known, since that turns on an energy that this method can't give. The hybrid ran only on its structures, so a level beside a charge of +3 and +2 isn't settled here either.", "A hybrid can put a charge's structures and spins in another order than r²SCAN does, and tends to favour bonds between anions. So any other one that r²SCAN had relaxed was to be repeated too, if by r²SCAN's differences of energy it would come within 0.2 eV of being stable in HSE06, within 0.5 eV at a charge that HSE06 hadn't yet run, or within 0.8 eV where it has more such bonds than r²SCAN's choice. That added three runs, at a charge of +3, +2 and −2. For the charge of +2, a state with one more such bond lies 0.02 eV below the first one that HSE06 ran, and takes its place. r²SCAN had put it 0.18 eV above its own choice.", "The level (0/−2) lies 2.92 eV above the valence-band top and 0.16 eV below the conduction-band bottom. It takes more than one electron at once (negative U), and there the charge −1 lies 0.55 eV higher.", "At a charge of −2, one O atom nearby moves 1.5 Å towards the site, and then has 2 O at 1.45 to 1.49 Å. At a charge of 0, one O atom nearby moves 2.6 Å, into the empty site, and then has 1 O at 1.46 Å, while 2 other O atoms move 2.6 Å, and 6 atoms have between them formed 3 O–O bonds of 1.46 Å. At a charge of +1, with one unpaired electron and 80% of the atoms' spin on three O, one O atom nearby moves 2.7 Å, into the empty site, and then has 1 O at 1.40 Å, while 2 other O atoms move 2.5 to 2.6 Å, and 6 atoms have between them formed 3 O–O bonds of 1.40 to 1.42 Å. At a charge of +3, with one unpaired electron and 94% of the atoms' spin on two O, one O atom nearby moves 2.7 Å, into the empty site, and then has 2 O at 1.38 to 1.63 Å, while one other O atom moves 2.5 Å, and 6 atoms have between them formed 3 O–O bonds of 1.32 to 1.38 Å.", "At a charge of −3, HSE06 leaves a force of 2.3 eV/Å, net of any in the perfect cell, on an atom of a localised state that misses being stable by 0.14 eV, so that state might gain up to some tenths of an eV by relaxing.", "At a charge of −4 or above, the vacancy's holes can bond the anions around it in many ways. So further starting structures brought those anions together, or moved one towards the empty site. The most promising new structures, if any, were also relaxed in r²SCAN, and count where it finds them clearly lower. A still lower one isn't ruled out. That near the conduction-band bottom, and at so high a charge, (0/−2) may not lie in the gap at all, given the error of the correction for the cell's size.", "HSE06 often makes so wide a gap too narrow, by a few tenths of an eV or, in the widest, by over 2 eV, so levels may lie further from one edge or both than is given, and one just inside the true gap may be missed.", "At some charges this defect may have a lower structure than the one that is described here, on this site or another. So the values that this is likeliest to change aren't given, and the others are for the structures that were found.", "The remaining notes are on the crystal's structure and ground state.", "An estimate puts this formula's other structure higher. It rests on a stored DFT result in our DFT code's r²SCAN+rVV10, shifted by a fit to the scale of our DFT code's r²SCAN. Only the shift depends on a structure that a learned potential relaxed."], "on_the_method": {"known_error": "This sort of defect wasn't checked systematically, but donors' levels deeper than 0.1 eV were 0.3 eV from measured ones on average, and anion vacancies' 0.5 eV."}}, "run_times": {"this_property": ["Our DFT code, r²SCAN single point (27 atoms, 36 k-points): 20 s on 4 vCPUs (Intel Xeon 6975P-C).", "Our DFT code, HSE06 single point with band energies (27 atoms, 36 k-points, bands at 1 k-point): 66 s on 16 vCPUs (AMD EPYC).", "Our DFT code, r²SCAN single point with band energies (27 atoms, 72 k-points, bands at 4 k-points): 27 s on 4 vCPUs (Intel Xeon 6975P-C).", "Our DFT code, r²SCAN DFPT Γ-point phonons, permittivity and Born charges with their ground state (27 atoms, 45 k-points, further k-points of its own for the field's response): 2.2 min on 16 vCPUs (AMD EPYC).", "pydefect, finite-size charge corrections, 108 runs: 1 to 4 s each on 4 vCPUs, summing to 4.7 min.", "Its runs, timed or not, include those on the perfect crystal, and the semilocal search for the defect's structures."]}}